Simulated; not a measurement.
{"material": "amorphous B₆₇C₁₅N₁₂H₆ at 1.800 g/cm³", "family": "covalent amorphous films", "design": {"base": "B", "second": "C", "second_percent": 15, "third": "H", "third_percent": 6, "fourth": "N", "fourth_percent": 12, "packing": 65}, "nominal_atomic_percent": {"B": 67.0, "C": 15.0, "H": 6.0, "N": 12.0}, "method": "One cell of this glass, which learned potentials quenched from the melt and DFT then relaxed. One cell's values scatter about the glass's. Springs hindered gas molecules from forming while it was hot, and where there is Si they also hinder any O from bonding to C or H. The density is an input. So fast a quench leaves far more dangling bonds than a real film has, and the composition may really crystallise or unmix. VASP then calculated the cells in r²SCAN+rVV10 at one k-point, without spin. A cell counts as relaxed if no force is over 0.15 eV/Å. A learned potential proposes how the ions follow a strain or a field, and directions in which it slides are pinned. That can leave one cell's modulus a fifth too high. The moduli are Voigt's averages, an upper bound. Neighbours are counted within 0.4 Å of the sum of their covalent radii but not across four-membered rings, and their means are over the atoms other than hydrogen. The mean bond length averages each kind of bond's median, and leaves out bonds to hydrogen. The formation energy is from the elements' crystals and molecules, whose runs had their own cutoff and k-meshes, with no correction. The electrons' responses are plain r²SCAN's. The spectrum is of independent electrons on a finer mesh, with the empty bands raised by HSE06's shift. The index is at 633 nm, from ε∞ in a finite field, with that spectrum's dispersion. A defect's absorption can pull a cell's index below √ε∞.", "check_against_measurements": {"summary": "Against measurements on deposited films, at their measured densities, this method's mean error, and its root-mean-square error in a change, were: Young's modulus 15% high and 31% (9 cases, and 4 with no value); index 31% high and 76% (10 cases, and 7 with no value); dielectric constant κ 4% low and 23% (13 cases, and 1 with no value). Over amorphous materials of all sorts, they were 1% high and 2% for 50 bond lengths, and 1% high and 13% for 53 coordination numbers. The index did no better than predicting no change. No formation energy or thermal conductivity was compared.", "properties": {"Young's modulus": {"bar": "missed, with an error in a change of 31%, against a bar of 22% and 143% for predicting no change", "least_change_taken_as_resolved": "37%"}, "dielectric constant κ": {"bar": "missed, with an error in a change of 23%, against a bar of 15% and 40% for predicting no change", "least_change_taken_as_resolved": "27%"}, "mean bond length": {"bar": "missed, with an error in a change of 2.7% among films, against a bar of 2% and 22% for predicting no change", "least_change_taken_as_resolved": "4%"}, "mean coordination number": {"bar": "missed, with an error in a change of 13% (15% among films), against a bar of 10% and 69% for predicting no change", "least_change_taken_as_resolved": "17%"}}, "failed": {"refractive index": "an error in a change of 76%, against a bar of 3.5% and 18% for predicting no change"}}, "atoms_in_the_cell": {"B": 72, "C": 16, "H": 7, "N": 13}, "density_g_per_cm3": 1.8, "youngs_modulus_gpa": 171.568, "mean_coordination": 4.208, "mean_bond_length_angstrom": 1.677, "formation_energy_ev_per_atom": -0.005, "pressure_gpa": -5.308, "bulk_modulus_gpa": 96.362, "shear_modulus_gpa": 71.293, "hse06_gap_between_levels_at_gamma_ev": 0.903, "failures": ["It gave no response to a field. Its ε∞ was very uneven or far too large, as a level in the gap can make it, and is left out."], "structure_from_the_learned_potential": {"cubic_cell_side_angstrom": 10.227, "positions_angstrom": {"B": [[2.9, 2.189, 3.423], [9.47, 2.186, 6.38], [0.44, 3.558, 8.553], [2.967, 5.507, 9.076], [3.47, 9.979, 3.688], [6.746, 2.937, 7.577], [1.956, 3.466, 7.768], [4.309, 9.743, 0.716], [9.647, 2.19, 1.007], [0.927, 6.561, 7.979], [5.015, 1.642, 6.52], [3.056, 4.032, 3.492], [1.899, 0.274, 9.729], [0.344, 4.967, 7.381], [5.247, 1.534, 9.227], [1.066, 6.409, 3.506], [1.909, 3.326, 9.647], [3.54, 2.92, 4.934], [2.204, 1.549, 5.0], [1.043, 4.136, 5.733], [2.281, 1.826, 0.141], [2.995, 5.871, 4.485], [7.479, 2.845, 2.989], [4.886, 9.45, 7.811], [1.145, 1.777, 3.591], [1.906, 7.161, 4.918], [1.632, 3.242, 2.681], [0.145, 7.735, 0.979], [9.89, 5.229, 0.678], [9.839, 3.476, 5.03], [1.471, 8.933, 4.831], [5.037, 5.504, 0.075], [6.892, 5.238, 1.538], [9.807, 7.451, 3.381], [0.101, 0.052, 9.726], [4.641, 6.206, 2.492], [3.692, 10.067, 5.863], [8.793, 6.582, 2.356], [5.248, 1.73, 3.677], [0.052, 6.673, 4.967], [9.846, 5.119, 5.801], [3.049, 7.46, 9.549], [7.866, 1.77, 9.704], [1.334, 4.644, 3.699], [0.568, 9.062, 3.266], [9.605, 7.949, 8.712], [10.178, 3.153, 3.386], [0.977, 1.006, 1.023], [6.953, 3.989, 9.611], [9.898, 8.531, 4.774], [9.201, 3.136, 7.873], [0.232, 3.813, 0.073], [4.614, 3.64, 8.631], [0.71, 7.872, 5.982], [0.768, 0.411, 2.621], [1.275, 2.812, 1.056], [2.579, 4.403, 5.152], [5.901, 1.395, 1.456], [8.686, 3.823, 6.301], [2.098, 8.05, 3.362], [3.815, 1.162, 0.071], [6.167, 10.091, 10.067], [2.274, 2.981, 6.188], [6.392, 3.373, 5.176], [8.88, 3.826, 1.03], [0.444, 1.948, 7.711], [0.848, 9.422, 7.855], [0.78, 2.331, 5.627], [7.35, 5.266, 3.945], [4.608, 10.044, 9.344], [8.663, 9.63, 0.21], [3.087, 9.164, 9.883]], "C": [[9.091, 0.954, 0.048], [4.661, 7.765, 2.787], [0.901, 0.543, 8.352], [7.257, 9.112, 0.018], [4.845, 0.133, 6.592], [3.982, 1.041, 2.979], [3.069, 4.024, 8.753], [0.424, 8.07, 7.544], [8.963, 2.961, 2.327], [5.313, 2.399, 7.864], [9.969, 8.725, 10.074], [6.451, 1.484, 0.021], [3.594, 8.505, 3.177], [0.919, 7.675, 2.394], [2.534, 10.167, 5.0], [4.468, 0.779, 1.566]], "H": [[5.622, 8.275, 2.714], [7.26, 5.955, 4.914], [5.14, 8.287, 7.722], [8.96, 9.166, 5.14], [7.074, 8.042, 10.17], [8.723, 1.281, 6.154], [8.683, 7.192, 8.63]], "N": [[3.938, 6.278, 9.828], [7.826, 2.939, 8.663], [2.037, 6.571, 8.812], [7.588, 4.407, 0.563], [7.161, 3.569, 6.368], [6.377, 1.879, 2.772], [5.526, 5.613, 1.413], [3.814, 5.393, 3.321], [5.593, 4.443, 9.382], [7.025, 3.867, 3.967], [9.537, 6.47, 1.043], [7.683, 5.784, 2.638], [5.133, 2.452, 5.104]]}}, "structure_relaxed_by_dft": {"cubic_cell_side_angstrom": 10.227, "positions_angstrom": {"B": [[2.833, 2.199, 3.431], [9.438, 2.2, 6.374], [0.455, 3.549, 8.576], [2.997, 5.523, 9.135], [3.473, 9.976, 3.667], [6.737, 2.944, 7.545], [1.987, 3.48, 7.821], [4.416, 9.659, 0.727], [9.656, 2.119, 0.956], [0.945, 6.538, 8.032], [5.014, 1.627, 6.458], [3.053, 4.059, 3.54], [1.892, 0.305, 9.651], [0.389, 4.921, 7.39], [5.334, 1.395, 9.06], [1.044, 6.425, 3.506], [1.923, 3.337, 9.714], [3.492, 2.907, 4.921], [2.198, 1.534, 5.006], [1.027, 4.126, 5.697], [2.254, 1.811, 0.248], [3.069, 5.884, 4.597], [7.383, 2.882, 2.929], [5.068, 9.474, 7.762], [1.091, 1.806, 3.655], [1.93, 7.164, 4.881], [1.587, 3.258, 2.721], [0.127, 7.758, 0.973], [9.983, 5.325, 0.53], [9.789, 3.46, 4.999], [1.488, 8.944, 4.818], [5.079, 5.523, 0.035], [6.902, 5.226, 1.515], [9.784, 7.483, 3.368], [0.116, 0.099, 9.738], [4.649, 6.191, 2.489], [3.763, 10.043, 5.803], [8.775, 6.625, 2.34], [5.173, 1.756, 3.612], [0.048, 6.703, 4.964], [9.871, 5.153, 5.797], [3.078, 7.484, 9.559], [7.817, 1.742, 9.656], [1.354, 4.702, 3.722], [0.518, 9.075, 3.288], [9.638, 7.973, 8.707], [10.056, 3.103, 3.392], [0.978, 1.05, 1.067], [7.004, 4.016, 9.558], [9.91, 8.557, 4.802], [9.22, 3.156, 7.866], [0.254, 3.841, 0.062], [4.649, 3.649, 8.618], [0.748, 7.866, 5.979], [0.701, 0.433, 2.653], [1.251, 2.839, 1.104], [2.61, 4.415, 5.194], [5.796, 1.484, 1.358], [8.643, 3.819, 6.233], [2.085, 8.043, 3.327], [3.538, 0.739, 10.227], [6.12, 9.976, 0.164], [2.246, 2.996, 6.216], [6.343, 3.389, 5.134], [8.851, 3.74, 1.026], [0.45, 1.921, 7.65], [0.923, 9.403, 7.836], [0.776, 2.322, 5.597], [7.333, 5.285, 3.919], [4.672, 10.051, 9.276], [8.63, 9.632, 0.303], [3.169, 9.208, 9.862]], "C": [[9.046, 0.951, 10.194], [4.668, 7.751, 2.779], [0.944, 0.551, 8.3], [7.254, 9.069, 0.41], [4.942, 0.106, 6.494], [3.907, 1.053, 2.929], [3.106, 4.025, 8.819], [0.505, 8.036, 7.558], [8.882, 2.961, 2.319], [5.306, 2.393, 7.814], [9.951, 8.772, 10.07], [6.41, 1.426, 10.185], [3.576, 8.509, 3.123], [0.876, 7.7, 2.38], [2.553, 10.165, 5.018], [4.36, 0.847, 1.491]], "H": [[5.645, 8.249, 2.782], [7.262, 5.96, 4.898], [5.502, 8.356, 7.707], [8.991, 9.185, 5.225], [7.101, 7.989, 0.447], [8.697, 1.287, 6.149], [8.731, 7.188, 8.618]], "N": [[4.007, 6.342, 9.778], [7.811, 2.965, 8.637], [2.01, 6.57, 8.94], [7.626, 4.401, 0.535], [7.124, 3.57, 6.327], [6.273, 1.946, 2.677], [5.518, 5.562, 1.394], [3.845, 5.39, 3.357], [5.64, 4.469, 9.327], [6.97, 3.89, 3.925], [9.508, 6.485, 0.989], [7.665, 5.807, 2.612], [5.094, 2.44, 5.056]]}}, "run_times": ["melt and quenches on learned NEPs in LAMMPS, and an anneal on PET-MAD-S 1.6, 6 runs (101 to 108 atoms): 6,320 to 7,206 s each on 4 vCPUs (AMD EPYC).", "r²SCAN+rVV10 relaxation in VASP, 6 runs (101 to 108 atoms): 748 to 2,124 s each on 16 vCPUs (AMD EPYC).", "r²SCAN response to a field in VASP, 2 runs (106 to 108 atoms): 1,026 to 1,919 s each on 16 vCPUs (AMD EPYC).", "r²SCAN response to a field in VASP (again, by damped steps, as the Born charges had missed their sum rule), with no result: 3,273 s on 16 vCPUs (Intel Xeon).", "r²SCAN+rVV10 force constants in VASP, 2 runs (106 to 108 atoms): 653 to 701 s each on 16 vCPUs (AMD EPYC).", "r²SCAN+rVV10 elastic constants in VASP, 6 runs (101 to 108 atoms): 513 to 1,508 s each on 16 vCPUs (AMD EPYC, Intel Xeon).", "HSE06 levels in VASP, 4 runs (101 to 108 atoms): 69 to 366 s each on 16 vCPUs (AMD EPYC).", "r²SCAN optical spectrum in VASP, 4 runs (101 to 108 atoms): 204 to 488 s each on 16 vCPUs (AMD EPYC, Intel Xeon).", "r²SCAN response to a field in VASP, with no result, 2 runs: 32 to 71 s each on 16 vCPUs (AMD EPYC, Intel Xeon).", "r²SCAN response to a field in VASP (again, by damped steps, as the Born charges had missed their sum rule) (108 atoms): 4,146 s on 16 vCPUs (AMD EPYC)."]}